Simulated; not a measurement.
{"formula": "Co2MnSn", "space_group": "Fm-3m", "property": "relaxed structure and ground state", "method": {"name": "revPBE", "program": "dft", "in_general": "The crystal is relaxed with density functional theory in a plane-wave PAW code, using revPBE, a GGA functional, with spin. DFT starts from a learned potential's guess (PET-MAD or PET-OMat) where that lies near the starting structure, and from the starting structure too where the guess goes far. A few collinear magnetic orders are tried wherever a moment survives, and the relaxation keeps the starting symmetry unless such an order lowers it. All this is at 0 K, for perfectly ordered crystals, without zero-point energy, spin–orbit coupling, a Hubbard U or long-range dispersion forces."}, "structure": {"cell": {"a": 6.027}, "sites": [["Co", "8c", 0.25, 0.25, 0.25], ["Mn", "4a", 0, 0, 0], ["Sn", "4b", 0.5, 0.5, 0.5]], "relaxed_in": "revPBE", "starting_structure": "a measured one from the Crystallography Open Database", "before_relaxation": {"space_group": "Fm-3m", "cell": {"a": 6.01}, "sites": [["Co", "8c", 0.25, 0.25, 0.25], ["Mn", "4a", 0, 0, 0], ["Sn", "4b", 0.5, 0.5, 0.5]]}}, "values": {"volume_Å3_per_atom": 13.68, "density_g_per_cm3": 8.84, "formation_energy_eV_per_atom": -0.091, "band_gap_eV": 0.0, "magnetic_order": "ferromagnetic", "net_spin_moment_μB_per_formula_unit": 5.06, "largest_atomic_spin_moment_μB": 3.21}, "measured": ["Measured at an unlisted temperature: a = 6.010 Å (Monatshefte für Chemie 107, 977, 1976; COD 1525316). The relaxed volume is 0.8% larger."], "notes_on_the_results": {"notes": ["Relaxed Co₂MnSn: space group Fm-3m, 4 atoms in the primitive cell, 13.68 Å³ per atom, 8.84 g/cm³", "Neighbours: Co has 4 Sn at 2.61 Å, 4 Mn at 2.61 Å and 6 Co at 3.01 Å. Mn has 8 Co at 2.61 Å and 6 Sn at 3.01 Å. Sn has 8 Co at 2.61 Å and 6 Mn at 3.01 Å.", "Formation energy: −0.091 eV per atom, from ferromagnetic hcp Co (space group P6_3/mmc), α-Mn (space group I-43m, taken as ferrimagnetic, unlike the real metal) and grey Sn (space group Fd-3m).", "Magnetism: ferromagnetic, with a net moment of 5.06 μB per formula unit (μ₀M = 1.077 T). The moments within atomic spheres, whose radii are about 0.4 of each atom's shortest bond and so grow with it, are Co 0.99, Mn 3.21, Sn −0.05 μB.", "This is the lowest state found from eight collinear starts. On the structure relaxed from parallel spins, rougher runs with fewer k-points give the states these energies in meV per Co or Mn atom, by the share of Mn–Mn pairs that are opposed: parallel, 0; half at 4.26 Å and 2/3 at 6.03 Å, +97; half at 4.26 Å and all at 6.03 Å, +120; 2/3 at 4.26 Å and none at 6.03 Å, +121. With each relaxed and with the full k-points, the best other state of short period lies 112 meV per Co or Mn atom higher. An order that turns over less often, as with two layers up and two down, or unevenly, as with one spin in four, lies closer to parallel spins, at +97 meV per Co or Mn atom in the rougher runs, but isn't counted as the best other state. The list leaves out further states, from +146 up.", "Band gap (revPBE): none, so it is a metal. The density of states at the Fermi level, averaged over about 0.1 eV, is 0.36 per eV per atom. Its spin polarisation is 70%, in favour of the majority spin. It isn't a half-metal: the minority spin has a gap of 0.44 eV, but the Fermi level lies 0.22 eV below it."]}, "run_times": {"this_calculation": ["revPBE single point, 12 runs (spin-polarised): from 2 s (4 atoms, 6×6×6 k-mesh) to 1.8 min (8 atoms, 810 k-points) on 4 vCPUs, summing to 3.7 min.", "revPBE relaxation, 4 runs (spin-polarised): from 10 s (4 atoms, 9×9×9 k-mesh, 4 steps) to 5.3 min (8 atoms, 360 k-points, 7 steps) on 4 vCPUs, summing to 6.2 min.", "revPBE relaxation, 3 runs (8 atoms, spin-polarised): from 12 s (392 k-points, 6 steps) to 1.9 min (810 k-points, 4 steps) on 16 vCPUs, summing to 3.7 min.", "revPBE single point with band energies, 2 runs (4 atoms, 16×16×16 k-mesh, spin-polarised): 18 s (bands at 5 k-points) and 26 s (bands at 145 k-points) on 4 vCPUs (Intel Xeon).", "Together these used 1.7 vCPU-hours."]}}